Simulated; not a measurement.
{"formula": "BiScTe3", "space_group": "R3m", "property": "point defect", "of": {"defect": "Bi on Te's site", "site": ["Te", "3a", 0, 0, 0.3895]}, "method": {"name": "DD-RSH-CAM supercell at one k-point, with the atoms held where r²SCAN+rVV10 left them after a search in PBEsol, and corrected for its size", "program": "VASP 6.6.1, with our DFT code for the band gap and the permittivities, and pydefect 0.10.1 for the correction", "known_error": "This sort of defect wasn't checked systematically, but donors' levels deeper than 0.1 eV were 0.4 eV from measured ones on average, and anion vacancies' 0.2 eV."}, "notes": ["VASP then ran DD-RSH-CAM on two of the defect's structures and on the perfect cell, with the atoms held. Those are the states that were stable in r²SCAN or might become so, and the hybrid hasn't tested any other charge. The valence-band top is the perfect cell's highest level, moved by r²SCAN's step from its k-point to the true top, and the gap of 1.2 eV is DD-RSH-CAM's by our DFT code. Spin–orbit coupling is left out, and may narrow that gap by up to about 1 eV. DD-RSH-CAM's share of exact exchange falls from 100% at short range to 7% at long range, which is the inverse of the crystal's electronic permittivity, and is half way between at 0.4 Å.", "Only the nearest neighbours are listed, so longer bonds may be left out.", "A shallow level's depth isn't the hybrid's own, since the model takes its mass and permittivity from the study in r²SCAN.", "The remaining notes are on the crystal's structure and ground state.", "Without spin–orbit coupling, the gap in r²SCAN+rVV10 of a compound of Pb, Bi or Po can be far wider than the real one, as it is in PbTe and Bi₂Te₃.", "With spin–orbit coupling a gap in r²SCAN+rVV10 is usually too narrow, so it needn't be nearer the real one than the gap without."], "caution": "Some of these results are doubtful; see the notes after them.", "structure": {"cell": {"a": 4.248, "c": 30.965}, "sites": [["Bi", "3a", 0, 0, 0], ["Sc", "3a", 0, 0, 0.2038], ["Te", "3a", 0, 0, 0.3895], ["Te", "3a", 0, 0, 0.5946], ["Te", "3a", 0, 0, 0.8221]], "relaxed_in": "r²SCAN+rVV10", "starting_structure": "a calculated one, made by putting other elements into a structure from the Materials Project or the Crystallography Open Database and relaxing it with the learned potential PET-OMat"}, "values": {"host_band_gap_eV": 1.24, "stable_charges": [0, -1], "transition_levels": [{"charges": "0/-1", "above_valence_band_eV": 0.0, "below_conduction_band_eV": 1.24, "kind": "shallow acceptor"}]}, "ground_state": {"method": "r²SCAN+rVV10", "program": "our DFT code", "energy_above_hull_meV_per_atom": 23, "magnetic_order": "none"}, "notes_on_the_results": {"notes": ["Charges from +1 to −1 were calculated, in a supercell of 50 atoms whose images lie 11.2 Å apart. There, at one mean-value k-point, away from Γ, VASP relaxed ten defect structures with PBEsol, and then, with r²SCAN+rVV10, the best at each charge that the defect held. A relaxation stops, often at its first step in the second functional, once it is predicted to gain under 4 meV more in the first or 8 meV in the second, and that gain is counted. One that runs out of steps may have up to 50 meV left. The size correction (after Kumagai and Oba) uses a static permittivity of 17 to 43 by axis. Of three sites it is on the one that is lowest at a charge of −1, by 0.92 and 1.59 eV in PBEsol. Its other charges were started only there, and on another site its levels may differ.", "As the Fermi level rises through the gap, the defect's charge goes from 0 to −1. (0/−1) is shallow: no deeper state of its hole was found, and a hydrogen-like model with a calculated band mass of 0.59 free-electron masses binds it by under 0.01 eV. No positive state was found to be stable in the gap.", "Counting from the valence-band top, the study from r²SCAN+rVV10's energies, in HSE06's gap of 1.3 eV, has (0/−1) shallow, under 0.01 eV from the valence-band top by a hydrogen-like model.", "At a charge of −1, it has 3 Bi at 3.04 to 3.09 Å and 3 Te at 3.60 to 3.65 Å, where Te had 3 Bi at 3.01 Å, and lies 0.4 Å off the site.", "In DD-RSH-CAM some of the charge is in a band at a charge of 0, so that state is left out.", "These further numbers aren't settled. A state at a charge of 0 isn't counted, since some of the charge is in a band. If it is counted, then by DD-RSH-CAM's own states, at 0 and −1, (0/−1) lies 0.15 eV inside the valence band. The energy of so spread a hole depends on the cell. At its one k-point, the perfect crystal's highest filled level lies 0.41 eV below the valence-band top, and the hole gains up to 0.11 eV by exchange with itself."]}, "run_times": {"this_property": ["Our DFT code, r²SCAN DFPT permittivity and Born charges with their ground state (5 atoms, 169 k-points, further k-points of its own for the field's response): 39 s on 16 vCPUs (AMD EPYC).", "Our DFT code, RPA@r²SCAN dielectric matrix at one q-point with its ground state (5 atoms, 4 k-points, 673 empty bands, 150 eV screening cutoff): 11 s on 16 vCPUs (AMD EPYC).", "Our DFT code, DD-RSH-CAM single point (5 atoms, 100 k-points): 50 s on 16 vCPUs (AMD EPYC).", "Our DFT code, DD-RSH-CAM's screened stand-in single point with band energies (5 atoms, 100 k-points, bands at 3 k-points): 87 s on 16 vCPUs (AMD EPYC).", "Our DFT code, r²SCAN single point, 2 runs (5 atoms): 5 s (64 k-points) and 17 s (338 k-points) on 4 vCPUs (Intel Xeon).", "Our DFT code, r²SCAN single point with band energies, 5 runs (5 atoms): from 4 s (121 k-points, bands at 4 k-points) to 8 s (64 k-points, bands at 49 k-points) on 4 vCPUs, summing to 30 s.", "Our DFT code, HSE06 single point with band energies (5 atoms, 100 k-points, bands at 3 k-points): 93 s on 16 vCPUs (AMD EPYC).", "Our DFT code, r²SCAN DFPT Γ-point phonons, permittivity and Born charges with their ground state (5 atoms, 169 k-points, further k-points of its own for the field's response): 38 s on 16 vCPUs (AMD EPYC).", "pydefect, finite-size charge corrections, 10 runs: 2 to 3 s each on 4 vCPUs, summing to 25 s.", "Its runs, timed or not, include those on the perfect crystal, and the semilocal search for the defect's structures."]}}